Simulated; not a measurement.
{"formula": "Hg2GeSe4", "space_group": "I-4", "property": "piezoelectric response", "method": {"name": "r²SCAN+rVV10, from the Berry phases and stresses of strained cells, the Born charges and the vibrations at Γ, at 0 K, with the response to a field in r²SCAN", "program": "dft", "known_error": "In our tests of r²SCAN on three crystals like wurtzite, d₃₃ was 2 to 20% from the measured one, and a soft crystal's coefficients, or those whose electrons' and atoms' parts largely cancel, can be much further off."}, "notes": ["The coefficients are the independent ones of one domain, in Voigt's notation, with x along a and y in the plane of a and b. e is for a held strain, and d for a free crystal. Both change sign in the inverted crystal.", "The values leave out spin–orbit coupling.", "The remaining notes are on the crystal's structure and ground state.", "Without spin–orbit coupling, a narrow gap in r²SCAN+rVV10 of a compound of Sb, Te, Hg or Tl can be too wide as well as too narrow.", "With spin–orbit coupling a gap in r²SCAN+rVV10 is usually too narrow, so it needn't be nearer the real one than the gap without."], "values": {"largest_longitudinal_e_C_per_m2": 0.42, "largest_longitudinal_d_pC_per_N": 9.3, "largest_shear_d_pC_per_N": 17.9, "size_of_hydrostatic_d_pC_per_N": 0.0, "largest_longitudinal_g_mV_m_per_N": 59.2, "largest_thickness_coupling_k2_percent": 1.6, "largest_shear_thickness_coupling_k2_percent": 4.7, "largest_clamped_film_e31f_C_per_m2": 0.41, "largest_harvesting_figure_GPa": 1.2, "e_C_per_m2": {"e14": 0.39, "e15": -0.02, "e31": -0.08, "e36": 0.32}, "d_pC_per_N": {"d14": 17.9, "d15": -0.9, "d31": -5.8, "d36": 10.8}, "elastic_constants_GPa": {"C11": 58.4, "C12": 38.5, "C13": 28.7, "C33": 46.1, "C44": 21.7, "C66": 33.0, "C16": 3.2}}, "structure": {"cell": {"a": 5.723, "c": 11.285}, "sites": [["Hg", "2a", 0, 0, 0], ["Hg", "2c", 0, 0.5, 0.25], ["Ge", "2b", 0, 0, 0.5], ["Se", "8g", 0.1909, 0.2611, 0.632]], "relaxed_in": "r²SCAN+rVV10", "starting_structure": "a measured one from the Crystallography Open Database"}, "ground_state": {"method": "r²SCAN+rVV10", "program": "dft", "energy_above_hull_meV_per_atom": 0, "magnetic_order": "none"}, "notes_on_the_results": {"notes": ["The longitudinal e is largest in size along (x, y, z) = (0.54, 0.61, 0.58), at +0.42 C/m². Of that, −0.76 comes from the electrons with the atoms held, and +1.18 from the atoms' shifts.", "A plate's most nearly longitudinal thickness vibration has a coupling k² of up to 1.6%, with the plate's normal along (x, y, z) = (0.49, 0.61, 0.62). Along it, the static permittivity with the cell held is 17.4, and the stiffness against stretching is 71 GPa. A shear thickness vibration's k² is up to 4.7%, with the normal along (x, y, z) = (0.69, 0.73, 0.00). Its motion is along (x, y, z) = (0.00, 0.00, 1.00), with an e of 0.39 C/m² in size and a stiffness at zero field of 21.7 GPa. The static permittivity along that normal is 15.8.", "In a film that its substrate holds in the plane, the transverse coefficient e₃₁,f, which is the charge on its faces for a stretch in the plane, is up to 0.41 C/m² in size, with the film's normal along (x, y, z) = (0.98, 0.00, 0.18). With that normal, e₃₁,f is +0.41 C/m² for a stretch along (x, y, z) = (−0.13, 0.72, 0.68), against −0.34 for one across that. Of the +0.41, −0.67 comes from the electrons with the atoms held, and +1.08 from the atoms' shifts. The harvesting figure e₃₁,f²/ε is up to 1.2 GPa, with the normal along (x, y, z) = (0.99, 0.00, 0.16), where the film's relative permittivity is 16.0.", "In size, the largest longitudinal d is 9.3 pC/N, along (x, y, z) = (0.49, 0.65, 0.58). The largest voltage coefficient g of a plate with electrodes on its faces, which is d over the free crystal's permittivity, both along its normal, is 59.2 mV m/N, along (x, y, z) = (0.50, 0.67, 0.55). The largest shear coefficient of any cut is 17.9 pC/N in size, with the field along a, and the shear in the plane normal to the field. The crystal isn't polar, so an equal pressure on all sides gives no polarisation.", "The remaining notes are on the crystal's structure and ground state.", "An estimate puts this formula's other structure higher. It rests on a stored DFT result in the DFT code's r²SCAN, shifted by a fit to the scale of the DFT code's r²SCAN+rVV10. Only the shift depends on a structure that a learned potential relaxed."]}, "run_times": {"this_property": ["r²SCAN+rVV10 finite-difference Γ-point phonons with their ground state (7 atoms, 200 k-points): 91 s on 16 vCPUs (AMD EPYC).", "r²SCAN DFPT permittivity and Born charges with their ground state (7 atoms, 200 k-points, further k-points of its own for the field's response): 47 s on 16 vCPUs (AMD EPYC).", "r²SCAN+rVV10 single point with Berry-phase polarisation (7 atoms, 8×8×8 k-mesh): 27 s on 4 vCPUs (AMD EPYC).", "r²SCAN+rVV10 single point with Berry-phase polarisation, 4 runs (7 atoms, 8×8×8 k-mesh): 20 to 31 s each on 16 vCPUs (AMD EPYC), summing to 1.7 min.", "Together these used 65 vCPU-minutes."]}}